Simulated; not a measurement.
{"formula": "K3SmAs2S8", "space_group": "C2/c", "property": "infrared spectrum", "method": {"name": "r²SCAN+rVV10, from the harmonic vibrations at Γ and the Born charges, with the response to a field in r²SCAN", "program": "our DFT code", "known_error": "In our tests of r²SCAN on 200 measured infrared and Raman lines of 41 crystals, half of the frequencies were within 1.6% and nine in ten within 7%, soft ones worst, but no intensity was compared with a measurement; none of those tests used our PAW files with 4f in the core."}, "notes": ["By symmetry, the optical modes are 18Ag + 21Bg, seen in Raman spectra alone; and 20Au + 22Bu, seen in infrared spectra alone.", "Only a few kinds of bond are examined in naming a mode's motion, so it may also stretch others.", "The lines are at their harmonic, transverse frequencies. Stability away from Γ wasn't calculated. Intensities are areas, averaged over directions and for a mole of the formula as it's written. A relative one has the largest as 100, and is null where symmetry forbids the line. Brackets give the direction of the field that is absorbed. Only the main shares of the kinetic energy are given.", "The remaining notes are on the crystal's structure and ground state.", "Sm is calculated as trivalent, with its 4f electrons held in the core, so their moment and levels are left out. Its PAW file is pslibrary's, regenerated with an added f projector that was set by agreement with VASP.", "Sm's empty 4f level may really lie below the conduction band, and narrow the gap.", "The gap in r²SCAN+rVV10 is typically 20 to 30% too narrow, by our tests."], "caution": "Some of these results are doubtful; see the notes after them.", "values": {"infrared_active_lines": 42, "strongest_line_cm-1": 449, "its_intensity_km_per_mol": 509, "total_intensity_km_per_mol": 2815, "highest_polar_longitudinal_frequency_cm-1": 469, "lines": [{"frequency_cm-1": 23, "symmetry": "Bu (⊥ b)", "relative_intensity": 0, "raman_active": false, "kinetic_energy": "K 99%"}, {"frequency_cm-1": 36, "symmetry": "Au (∥ b)", "relative_intensity": 9, "raman_active": false, "kinetic_energy": "K 91%"}, {"frequency_cm-1": 45, "symmetry": "Bu (⊥ b)", "relative_intensity": 0, "raman_active": false, "kinetic_energy": "S 53%, K 35%"}, {"frequency_cm-1": 50, "symmetry": "Bg", "relative_intensity": null, "raman_active": true, "kinetic_energy": "S 51%, K 22%, As 22%"}, {"frequency_cm-1": 54, "symmetry": "Bu (⊥ b)", "relative_intensity": 2, "raman_active": false, "kinetic_energy": "S 47%, K 30%, Sm 23%"}, {"frequency_cm-1": 56, "symmetry": "Ag", "relative_intensity": null, "raman_active": true, "kinetic_energy": "S 39%, K 31%, As 26%"}, {"frequency_cm-1": 57, "symmetry": "Au (∥ b)", "relative_intensity": 0, "raman_active": false, "kinetic_energy": "S 41%, As 26%, K 26%"}, {"frequency_cm-1": 64, "symmetry": "Ag", "relative_intensity": null, "raman_active": true, "kinetic_energy": "Sm 54%, S 35%"}, {"frequency_cm-1": 65, "symmetry": "Bg", "relative_intensity": null, "raman_active": true, "kinetic_energy": "S 36%, Sm 30%, K 24%"}, {"frequency_cm-1": 67, "symmetry": "Bu (⊥ b)", "relative_intensity": 3, "raman_active": false, "kinetic_energy": "K 45%, S 34%, As 20%"}, {"frequency_cm-1": 71, "symmetry": "Bg", "relative_intensity": null, "raman_active": true, "kinetic_energy": "S 33%, K 28%, As 26%"}, {"frequency_cm-1": 73, "symmetry": "Au (∥ b)", "relative_intensity": 2, "raman_active": false, "kinetic_energy": "S 47%, K 46%"}, {"frequency_cm-1": 76, "symmetry": "Bu (⊥ b)", "relative_intensity": 3, "raman_active": false, "kinetic_energy": "K 55%, Sm 22%, S 19%"}, {"frequency_cm-1": 79, "symmetry": "Ag", "relative_intensity": null, "raman_active": true, "kinetic_energy": "K 56%, S 40%"}, {"frequency_cm-1": 80, "symmetry": "Bg", "relative_intensity": null, "raman_active": true, "kinetic_energy": "S 35%, As 31%, Sm 17%", "motion": "shifts AsS₄ groups"}, {"frequency_cm-1": 81, "symmetry": "Ag", "relative_intensity": null, "raman_active": true, "kinetic_energy": "K 67%, S 22%"}, {"frequency_cm-1": 82, "symmetry": "Au (∥ b)", "relative_intensity": 11, "raman_active": false, "kinetic_energy": "K 61%, S 24%"}, {"frequency_cm-1": 82, "symmetry": "Bg", "relative_intensity": null, "raman_active": true, "kinetic_energy": "Sm 40%, S 29%, K 23%"}, {"frequency_cm-1": 91, "symmetry": "Bg", "relative_intensity": null, "raman_active": true, "kinetic_energy": "K 49%, S 44%"}, {"frequency_cm-1": 96, "symmetry": "Au (∥ b)", "relative_intensity": 7, "raman_active": false, "kinetic_energy": "S 45%, K 40%"}, {"frequency_cm-1": 101, "symmetry": "Au (∥ b)", "relative_intensity": 1, "raman_active": false, "kinetic_energy": "S 49%, K 29%, As 21%"}, {"frequency_cm-1": 103, "symmetry": "Bu (⊥ b)", "relative_intensity": 10, "raman_active": false, "kinetic_energy": "K 45%, Sm 28%, S 26%"}, {"frequency_cm-1": 108, "symmetry": "Ag", "relative_intensity": null, "raman_active": true, "kinetic_energy": "S 49%, As 26%, K 25%"}, {"frequency_cm-1": 108, "symmetry": "Au (∥ b)", "relative_intensity": 0, "raman_active": false, "kinetic_energy": "K 49%, S 36%"}, {"frequency_cm-1": 109, "symmetry": "Bg", "relative_intensity": null, "raman_active": true, "kinetic_energy": "K 47%, Sm 26%, S 25%"}, {"frequency_cm-1": 115, "symmetry": "Ag", "relative_intensity": null, "raman_active": true, "kinetic_energy": "S 47%, As 38%", "motion": "shifts AsS₄ groups"}, {"frequency_cm-1": 116, "symmetry": "Bu (⊥ b)", "relative_intensity": 1, "raman_active": false, "kinetic_energy": "K 94%"}, {"frequency_cm-1": 119, "symmetry": "Bg", "relative_intensity": null, "raman_active": true, "kinetic_energy": "K 70%"}, {"frequency_cm-1": 119, "symmetry": "Bu (⊥ b)", "relative_intensity": 36, "raman_active": false, "kinetic_energy": "S 33%, K 29%, Sm 23%"}, {"frequency_cm-1": 125, "symmetry": "Ag", "relative_intensity": null, "raman_active": true, "kinetic_energy": "S 50%, As 39%", "motion": "shifts AsS₄ groups"}, {"frequency_cm-1": 127, "symmetry": "Au (∥ b)", "relative_intensity": 1, "raman_active": false, "kinetic_energy": "S 57%, K 23%, As 16%"}, {"frequency_cm-1": 129, "symmetry": "Bu (⊥ b)", "relative_intensity": 22, "raman_active": false, "kinetic_energy": "K 36%, As 31%, S 18%"}, {"frequency_cm-1": 135, "symmetry": "Bu (⊥ b)", "relative_intensity": 1, "raman_active": false, "kinetic_energy": "K 72%, S 22%"}, {"frequency_cm-1": 136, "symmetry": "Bg", "relative_intensity": null, "raman_active": true, "kinetic_energy": "K 50%, S 34%"}, {"frequency_cm-1": 141, "symmetry": "Au (∥ b)", "relative_intensity": 7, "raman_active": false, "kinetic_energy": "S 46%, K 23%, Sm 18%"}, {"frequency_cm-1": 141, "symmetry": "Bg", "relative_intensity": null, "raman_active": true, "kinetic_energy": "S 40%, K 26%, Sm 21%"}, {"frequency_cm-1": 141, "symmetry": "Bu (⊥ b)", "relative_intensity": 4, "raman_active": false, "kinetic_energy": "S 50%, K 37%"}, {"frequency_cm-1": 143, "symmetry": "Au (∥ b)", "relative_intensity": 0, "raman_active": false, "kinetic_energy": "S 39%, K 34%, Sm 19%"}, {"frequency_cm-1": 150, "symmetry": "Bu (⊥ b)", "relative_intensity": 7, "raman_active": false, "kinetic_energy": "S 56%, K 33%"}, {"frequency_cm-1": 150, "symmetry": "Ag", "relative_intensity": null, "raman_active": true, "kinetic_energy": "S 86%", "motion": "turns AsS₄ groups"}, {"frequency_cm-1": 156, "symmetry": "Ag", "relative_intensity": null, "raman_active": true, "kinetic_energy": "S 83%, As 16%", "motion": "turns AsS₄ groups"}, {"frequency_cm-1": 160, "symmetry": "Bg", "relative_intensity": null, "raman_active": true, "kinetic_energy": "S 71%, K 18%", "motion": "turns AsS₄ groups"}, {"frequency_cm-1": 171, "symmetry": "Bg", "relative_intensity": null, "raman_active": true, "kinetic_energy": "S 67%"}, {"frequency_cm-1": 172, "symmetry": "Bu (⊥ b)", "relative_intensity": 0, "raman_active": false, "kinetic_energy": "S 65%, K 18%"}, {"frequency_cm-1": 173, "symmetry": "Au (∥ b)", "relative_intensity": 5, "raman_active": false, "kinetic_energy": "S 53%, K 37%"}, {"frequency_cm-1": 186, "symmetry": "Ag", "relative_intensity": null, "raman_active": true, "kinetic_energy": "S 91%", "motion": "bends AsS₄ groups"}, {"frequency_cm-1": 186, "symmetry": "Bu (⊥ b)", "relative_intensity": 2, "raman_active": false, "kinetic_energy": "S 79%", "motion": "bends AsS₄ groups"}, {"frequency_cm-1": 188, "symmetry": "Au (∥ b)", "relative_intensity": 0, "raman_active": false, "kinetic_energy": "S 81%", "motion": "bends AsS₄ groups"}, {"frequency_cm-1": 190, "symmetry": "Bg", "relative_intensity": null, "raman_active": true, "kinetic_energy": "S 82%", "motion": "bends AsS₄ groups"}, {"frequency_cm-1": 202, "symmetry": "Bu (⊥ b)", "relative_intensity": 16, "raman_active": false, "kinetic_energy": "S 76%", "motion": "bends AsS₄ groups"}, {"frequency_cm-1": 202, "symmetry": "Au (∥ b)", "relative_intensity": 19, "raman_active": false, "kinetic_energy": "S 83%, As 15%", "motion": "bends AsS₄ groups"}, {"frequency_cm-1": 205, "symmetry": "Bg", "relative_intensity": null, "raman_active": true, "kinetic_energy": "S 82%", "motion": "bends AsS₄ groups"}, {"frequency_cm-1": 206, "symmetry": "Bu (⊥ b)", "relative_intensity": 40, "raman_active": false, "kinetic_energy": "S 90%", "motion": "bends AsS₄ groups"}, {"frequency_cm-1": 214, "symmetry": "Ag", "relative_intensity": null, "raman_active": true, "kinetic_energy": "S 89%", "motion": "bends AsS₄ groups"}, {"frequency_cm-1": 220, "symmetry": "Bg", "relative_intensity": null, "raman_active": true, "kinetic_energy": "S 89%", "motion": "bends AsS₄ groups"}, {"frequency_cm-1": 223, "symmetry": "Ag", "relative_intensity": null, "raman_active": true, "kinetic_energy": "S 93%", "motion": "bends AsS₄ groups"}, {"frequency_cm-1": 228, "symmetry": "Au (∥ b)", "relative_intensity": 0, "raman_active": false, "kinetic_energy": "S 82%", "motion": "bends AsS₄ groups"}, {"frequency_cm-1": 228, "symmetry": "Ag", "relative_intensity": null, "raman_active": true, "kinetic_energy": "S 88%", "motion": "bends AsS₄ groups"}, {"frequency_cm-1": 231, "symmetry": "Bu (⊥ b)", "relative_intensity": 12, "raman_active": false, "kinetic_energy": "S 80%", "motion": "bends AsS₄ groups"}, {"frequency_cm-1": 234, "symmetry": "Bg", "relative_intensity": null, "raman_active": true, "kinetic_energy": "S 83%", "motion": "bends AsS₄ groups"}, {"frequency_cm-1": 242, "symmetry": "Au (∥ b)", "relative_intensity": 10, "raman_active": false, "kinetic_energy": "S 92%", "motion": "bends AsS₄ groups"}, {"frequency_cm-1": 250, "symmetry": "Bg", "relative_intensity": null, "raman_active": true, "kinetic_energy": "S 91%", "motion": "bends AsS₄ groups"}, {"frequency_cm-1": 259, "symmetry": "Au (∥ b)", "relative_intensity": 23, "raman_active": false, "kinetic_energy": "S 88%", "motion": "bends AsS₄ groups"}, {"frequency_cm-1": 261, "symmetry": "Bu (⊥ b)", "relative_intensity": 20, "raman_active": false, "kinetic_energy": "S 81%", "motion": "bends AsS₄ groups"}, {"frequency_cm-1": 268, "symmetry": "Ag", "relative_intensity": null, "raman_active": true, "kinetic_energy": "S 94%", "motion": "bends AsS₄ groups"}, {"frequency_cm-1": 383, "symmetry": "Bg", "relative_intensity": null, "raman_active": true, "kinetic_energy": "S 98%", "motion": "stretches As–S symmetrically"}, {"frequency_cm-1": 385, "symmetry": "Bu (⊥ b)", "relative_intensity": 8, "raman_active": false, "kinetic_energy": "S 98%", "motion": "stretches As–S symmetrically"}, {"frequency_cm-1": 386, "symmetry": "Au (∥ b)", "relative_intensity": 3, "raman_active": false, "kinetic_energy": "S 97%", "motion": "stretches As–S symmetrically"}, {"frequency_cm-1": 387, "symmetry": "Ag", "relative_intensity": null, "raman_active": true, "kinetic_energy": "S 98%", "motion": "stretches As–S symmetrically"}, {"frequency_cm-1": 401, "symmetry": "Au (∥ b)", "relative_intensity": 0, "raman_active": false, "kinetic_energy": "S 68%, As 32%", "motion": "stretches As–S antisymmetrically"}, {"frequency_cm-1": 401, "symmetry": "Ag", "relative_intensity": null, "raman_active": true, "kinetic_energy": "S 66%, As 34%", "motion": "stretches As–S antisymmetrically"}, {"frequency_cm-1": 406, "symmetry": "Bu (⊥ b)", "relative_intensity": 93, "raman_active": false, "kinetic_energy": "S 66%, As 34%", "motion": "stretches As–S antisymmetrically"}, {"frequency_cm-1": 407, "symmetry": "Ag", "relative_intensity": null, "raman_active": true, "kinetic_energy": "S 65%, As 34%", "motion": "stretches As–S antisymmetrically"}, {"frequency_cm-1": 410, "symmetry": "Bg", "relative_intensity": null, "raman_active": true, "kinetic_energy": "S 65%, As 35%", "motion": "stretches As–S antisymmetrically"}, {"frequency_cm-1": 418, "symmetry": "Bu (⊥ b)", "relative_intensity": 58, "raman_active": false, "kinetic_energy": "S 64%, As 35%", "motion": "stretches As–S antisymmetrically"}, {"frequency_cm-1": 419, "symmetry": "Au (∥ b)", "relative_intensity": 7, "raman_active": false, "kinetic_energy": "S 65%, As 35%", "motion": "stretches As–S antisymmetrically"}, {"frequency_cm-1": 419, "symmetry": "Bg", "relative_intensity": null, "raman_active": true, "kinetic_energy": "S 65%, As 34%", "motion": "stretches As–S antisymmetrically"}, {"frequency_cm-1": 442, "symmetry": "Bg", "relative_intensity": null, "raman_active": true, "kinetic_energy": "S 65%, As 35%", "motion": "stretches As–S antisymmetrically"}, {"frequency_cm-1": 447, "symmetry": "Bu (⊥ b)", "relative_intensity": 5, "raman_active": false, "kinetic_energy": "S 64%, As 35%", "motion": "stretches As–S antisymmetrically"}, {"frequency_cm-1": 449, "symmetry": "Au (∥ b)", "relative_intensity": 100, "raman_active": false, "kinetic_energy": "S 64%, As 36%", "motion": "stretches As–S antisymmetrically"}, {"frequency_cm-1": 456, "symmetry": "Ag", "relative_intensity": null, "raman_active": true, "kinetic_energy": "S 63%, As 37%", "motion": "stretches As–S antisymmetrically"}]}, "structure": {"cell": {"a": 10.365, "b": 18.595, "c": 8.753, "beta": 116.46}, "sites": [["K", "4a", 0, 0, 0], ["K", "4e", 0, 0.2362, 0.25], ["K", "4e", 0, 0.4957, 0.25], ["Sm", "4e", 0, 0.7435, 0.25], ["As", "8f", 0.219, 0.3785, 0.1047], ["S", "8f", 0.0118, 0.3576, 0.5161], ["S", "8f", 0.1833, 0.1755, 0.6488], ["S", "8f", 0.2005, 0.1714, 0.0618], ["S", "8f", 0.2456, 0.0085, 0.872]], "relaxed_in": "r²SCAN+rVV10", "starting_structure": "a measured one from the Crystallography Open Database"}, "ground_state": {"method": "r²SCAN+rVV10", "program": "our DFT code", "energy_above_hull_meV_per_atom": 0, "magnetic_order_without_4f_moments": "none"}, "notes_on_the_results": {"notes": ["The second strongest line, at 406 cm⁻¹, is 93% as strong as the strongest, so a small error could make them change places.", "The Born charges, as means over directions and each element's atoms, are 1.25 for K, 3.13 for Sm, 2.38 for As and −1.45 for S. A line's dipole needn't follow from the mean Born charges, since their principal values run from 0.63 to 1.85 for K, from 2.02 to 4.12 for Sm, from 1.51 to 2.92 for As and from −2.37 to −0.80 for S."]}, "run_times": {"this_property": ["Our DFT code, r²SCAN+rVV10 finite-difference Γ-point phonons with their ground state (28 atoms, 3×3×3 k-mesh): 1.7 h on 16 vCPUs (Intel Xeon).", "Our DFT code, r²SCAN DFPT permittivity and Born charges with their ground state (28 atoms, 3×3×3 k-mesh, 4×4×4 k-mesh for the field's response in a reduced basis): 4.9 min on 16 vCPUs (AMD EPYC).", "Together these used 28 vCPU-hours."]}}